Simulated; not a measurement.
{"formula": "Mg4In7Ga", "space_group": "P-1", "property": "plasma frequency and Fermi velocity", "method": {"name": "r²SCAN", "program": "The DFT code and BoltzTraP2 26.3.1", "known_error": "In our tests on 28 metals, its plasma frequencies missed the measured ones by 13% in the median and were mostly too high, most of all in the magnets Fe and FeSn, at 1.7 and 2.6 times the measured."}, "notes": ["The sums over the Fermi surface are at 300 K, without spin–orbit coupling. The plasma frequency is Drude's, unscreened. All electrons are taken to have one mean free path λ, which isn't calculated. Correlations that make electrons heavier are left out.", "The remaining notes are on the crystal's structure and ground state.", "The crystal's structure is within 0.1 Å of space group C2/m."], "caution": "Some of these results are doubtful; see the notes after them.", "structure": {"cell": {"a": 4.448, "b": 5.541, "c": 12.574, "alpha": 90.1, "beta": 99.86, "gamma": 113.78}, "sites": [["Mg", "2i", 0.004, 0.3507, 0.656], ["Mg", "2i", 0.254, 0.5944, 0.9148], ["In", "1a", 0, 0, 0], ["In", "2i", 0.2478, 0.2394, 0.2542], ["In", "2i", 0.2548, 0.9271, 0.5822], ["In", "2i", 0.4876, 0.809, 0.1672], ["Ga", "1h", 0.5, 0.5, 0.5]], "relaxed_in": "r²SCAN", "starting_structure": "a calculated one from the Alexandria database"}, "values": {"plasma_frequency_eV": 6.76, "rms_fermi_velocity_1e5_m_per_s": 10.3, "resistivity_times_mean_free_path_1e-16_ohm_m2": 11.7, "lowest_plasma_frequency_eV": 6.5, "highest_plasma_frequency_eV": 6.91, "resistivity_times_mean_free_path_along_best_axis_1e-16_ohm_m2": 11.0, "resistivity_times_mean_free_path_along_worst_axis_1e-16_ohm_m2": 12.9}, "ground_state": {"method": "r²SCAN", "program": "dft", "energy_above_hull_meV_per_atom": 48, "magnetic_order": "none"}, "notes_on_the_results": {"notes": ["The plasma frequency is 6.91 eV at 14° from a, 6.86 at 24° from [11−1] and 6.50 at 21° from [111], with a root mean square of 6.76. On their own k-mesh, these sums have 0.38 states per eV and atom at the Fermi level.", "The resistivity times λ is 11.0 × 10⁻¹⁶ Ω m² at 2° from a, 11.5 at 15° from [01−1] and 12.9 at 31° from [111], with a harmonic mean of 11.7.", "These figures aren't quite converged: between the two densest k-meshes that were used, the lowest, the middle and the highest plasma frequency differ by 0.26, 0.24 and 0.15 eV, and their root mean square by 3%.", "A check of the slopes at some points suggests that the interpolation makes the plasma frequency about 3% too low."]}, "run_times": {"this_property": ["r²SCAN single point with band energies, 14 runs (12 atoms, 189 k-points): from 20 s (bands at 155 k-points) to 79 s (bands at 1,901 k-points) on 16 vCPUs (AMD EPYC), summing to 9.9 min.", "BoltzTraP2, band interpolation and Boltzmann transport, 3 runs (12 atoms, 10 bands): from 10 s (155 irreducible k-points) to 22 s (1,123 irreducible k-points) on 4 vCPUs (Intel Xeon), summing to 43 s.", "BoltzTraP2, band interpolation and Boltzmann transport, 2 runs (12 atoms, 10 bands): 50 s (3,242 irreducible k-points) and 3.8 min (9,504 irreducible k-points) on 32 vCPUs.", "Together these used 5.2 vCPU-hours."]}}